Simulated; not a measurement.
{"formula": "SnF4", "space_group": "I4_1/amd", "property": "elastic stiffness", "method": {"name": "r²SCAN, from the stresses under strains of about 1% with the atoms relaxed, at 0 K", "program": "dft", "known_error": "In our tests of r²SCAN on semiconductors and insulators without moments, the bulk modulus was typically 6% from the measured one (167 crystals), and the shear modulus 4%, mostly too high (57)."}, "notes": ["The constants are the independent ones, in Voigt's notation, with x along a and y in the plane of a and b.", "The first three moduli are a polycrystal's, as Hill's means of Reuss's and Voigt's bounds, and they give the sound speeds and the Debye temperature. The hydrostatic bulk modulus is a single crystal's, in the limit of zero pressure. The minimum conductivity is Cahill's estimate of what vibrations alone would carry in the same solid fully disordered, at high temperature, and isn't the crystal's.", "An elastically stable crystal can still have unstable vibrations.", "The values leave out spin–orbit coupling.", "The remaining notes are on the crystal's structure and ground state.", "The gap of a halide in r²SCAN is typically 25 to 35% too narrow, by our tests."], "caution": "Some of these results are doubtful; see the notes after them.", "values": {"bulk_modulus_GPa": 82.1, "shear_modulus_GPa": 44.0, "young_modulus_GPa": 112, "poisson_ratio": 0.27, "elastically_stable": true, "elastic_constants_GPa": {"C11": 265, "C12": 49.4, "C13": 44.8, "C33": 71.8, "C44": 31.8, "C66": 34.2}, "density_g_per_cm3": 5.48, "hydrostatic_bulk_modulus_GPa": 66.6, "bulk_modulus_bounds_GPa": [66.6, 97.7], "shear_modulus_bounds_GPa": [37.6, 50.4], "universal_anisotropy_index": 2.2, "bulk_over_shear_modulus": 1.87, "young_moduli_along_x_y_z_GPa": [235, 235, 59.0], "linear_compressibilities_along_x_y_z_per_TPa": [1.46, 1.46, 12.1], "longitudinal_sound_speed_km_per_s": 5.07, "transverse_sound_speed_km_per_s": 2.83, "mean_sound_speed_km_per_s": 3.15, "debye_temperature_K": 412, "minimum_lattice_thermal_conductivity_W_per_m_K": 1.2}, "measured": ["Measured on SnF4 (tetragonal, I4/mmm): density 4.78 g/cm³ (298 K)."], "structure": {"origin_choice": 2, "cell": {"a": 6.36, "c": 5.83}, "sites": [["Sn", "4a", 0, 0.75, 0.125], ["F", "16h", 0, 0.0574, 0.1915]], "relaxed_in": "r²SCAN", "starting_structure": "a calculated one from the Open Quantum Materials Database"}, "ground_state": {"method": "r²SCAN", "program": "dft", "energy_above_hull_meV_per_atom": 7, "magnetic_order": "none"}, "notes_on_the_results": {"notes": ["The crystal is so anisotropic that its polycrystal's bulk modulus, and what follows from that, is only a rough guide.", "The remaining notes are on the crystal's structure and ground state.", "The crystal lies 7 meV per atom above another structure of this formula, a measured one (COD 1528582) in space group I4/mmm."]}, "run_times": {"this_property": ["r²SCAN relaxation in a fixed cell for the elastic constants, 2 runs (10 atoms, 192 k-points, 5 steps): 11 to 12 s each on 16 vCPUs (AMD EPYC).", "r²SCAN relaxation in a fixed cell for the elastic constants, 2 runs (10 atoms, 192 k-points): 17 s (3 steps) and 23 s (4 steps) on 4 vCPUs (AMD EPYC).", "Together these used 8.8 vCPU-minutes."]}}